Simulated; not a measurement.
{"formula": "PrErH2Cl4", "space_group": "P-6m2", "property": "point defect", "of": {"defect": "Cl vacancy", "site": ["Cl", "2h", "1/3", "2/3", 0.3691]}, "method": {"name": "HSE06 supercell at one k-point, with the atoms held where r²SCAN+rVV10 left them after a search in PBEsol, and corrected for its size", "program": "VASP 6.6.1, with our DFT code for the band gap and the permittivities, and pydefect 0.10.1 for the correction", "known_error": "Seven anion vacancies' levels were 0.5 eV from measured ones on average."}, "notes": ["VASP then ran HSE06 on three of the defect's structures and on the perfect cell, with the atoms held. Those are the states that were stable in r²SCAN or might become so, and the hybrid hasn't tested any other charge. The valence-band top is the perfect cell's highest level, moved by r²SCAN's step from its k-point to the true top, and the gap of 5.0 eV is HSE06's by our DFT code. The 4f electrons of Pr and Er are held in the core, so any band edge, level or trapping that they would bring is left out.", "The remaining notes are on the crystal's structure and ground state.", "Pr and Er are calculated as trivalent, with their 4f electrons held in the core, so those moments and levels are left out. Their PAW files are pslibrary's, regenerated with an added f projector that was set by agreement with VASP.", "The gap in r²SCAN+rVV10 is usually too narrow, but the 4f levels that are left out, above all Pr's and Tb's, can really lie inside a wide gap, and make the real one narrower still."], "caution": "Some of these results are doubtful; see the notes after them.", "structure": {"cell": {"a": 3.813, "c": 12.943}, "sites": [["Pr", "1a", 0, 0, 0], ["Er", "1b", 0, 0, 0.5], ["H", "1c", "1/3", "2/3", 0], ["H", "1f", "2/3", "1/3", 0.5], ["Cl", "2h", "1/3", "2/3", 0.3691], ["Cl", "2i", "2/3", "1/3", 0.1424]], "relaxed_in": "r²SCAN+rVV10", "starting_structure": "a calculated one from the Open Quantum Materials Database"}, "values": {"host_band_gap_eV": 5.0, "stable_charges": [1, 0, -1], "further_charges_may_be_stable": true, "transition_levels": [{"charges": "+1/0", "above_valence_band_eV": 3.45, "below_conduction_band_eV": 1.55}, {"charges": "0/-1", "above_valence_band_eV": 4.78, "below_conduction_band_eV": 0.21}]}, "ground_state": {"method": "r²SCAN+rVV10", "program": "our DFT code", "energy_above_hull_meV_per_atom": 31, "magnetic_order_without_4f_moments": "none"}, "notes_on_the_results": {"notes": ["Charges from +1 to −1 were calculated, in a supercell of 56 atoms whose images lie 10.1 Å apart. There, at one mean-value k-point, away from Γ, VASP relaxed six defect structures with PBEsol, and then, with r²SCAN+rVV10, the best at each charge that the defect held. A relaxation stops, often at its first step in the second functional, once it is predicted to gain under 4 meV more in the first or 8 meV in the second, and that gain is counted. One that runs out of steps may have up to 50 meV left. The size correction (after Kumagai and Oba) uses a static permittivity of 3.8 to 8.7 by axis. Of two sites it is on the one that is lowest at a charge of +1, by 0.28 eV in PBEsol. Its other charges were started only there, and on another site its levels may differ.", "As the Fermi level rises through the gap, the defect's charge seems to go from +1 to 0, then −1. (+1/0) lies 3.45 eV above the valence-band top and 1.55 eV below the conduction-band bottom. (0/−1) lies 4.78 eV above the valence-band top and 0.21 eV below the conduction-band bottom.", "Counting from the valence-band top, the study from r²SCAN+rVV10's energies, in the same gap, has (+1/0) at 3.32 eV; (0/−1) at 4.66 eV.", "At a charge of +1, its 3 nearest Er (at first 2.78 Å away) move about 0.1 Å outwards, its 3 nearest H (at first 2.78 Å away) move about 0.3 Å inwards, and its nearest Cl (at first 3.39 Å away) moves about 0.05 Å inwards. At a charge of 0, with one unpaired electron and 82% of the atoms' spin on three Er, its 3 nearest Er (at first 2.78 Å away) move by under 0.05 Å on average, its 3 nearest H (at first 2.78 Å away) move about 0.15 Å inwards, and its nearest Cl (at first 3.39 Å away) moves by under 0.05 Å on average. At a charge of −1, its 3 nearest Er (at first 2.78 Å away) move about 0.05 Å inwards, its 3 nearest H (at first 2.78 Å away) move about 0.1 Å inwards, and its nearest Cl (at first 3.39 Å away) moves about 0.05 Å outwards.", "The study in r²SCAN has these doubts, which the hybrid hasn't tested. A separate search, for the crystal's doping limits, found this defect lower, with a formation energy at the valence-band top of 5.67 eV at a charge of −1, though perhaps on another site. So a stable charge or a level may be missing or wrong here.", "HSE06 often makes so wide a gap too narrow, by a few tenths of an eV or, in the widest, by over 2 eV, so levels may lie further from one edge or both than is given, and one just inside the true gap may be missed."]}, "run_times": {"this_property": ["Our DFT code, r²SCAN single point, 2 runs (8 atoms): 4 s (72 k-points) and 5 s (300 k-points) on 4 vCPUs (AMD EPYC).", "Our DFT code, r²SCAN single point with band energies, 3 runs (8 atoms): from 8 s (72 k-points, bands at 8 k-points) to 15 s (72 k-points, bands at 64 k-points) on 4 vCPUs (Intel Xeon), summing to 31 s.", "Our DFT code, HSE06 single point with band energies (8 atoms, 50 k-points, bands at 1 k-point): 13 s on 16 vCPUs (AMD EPYC).", "Our DFT code, r²SCAN DFPT Γ-point phonons, permittivity and Born charges with their ground state (8 atoms, 72 k-points, 72-point k-mesh for the field's response in a reduced basis, 200-point k-mesh for the sum of the electric susceptibility): 1.7 min on 4 vCPUs (AMD EPYC).", "pydefect, finite-size charge corrections, 8 runs: 2 s each on 4 vCPUs, summing to 16 s.", "Its runs, timed or not, include those on the perfect crystal, and the semilocal search for the defect's structures."]}}